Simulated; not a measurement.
{"formula": "TaVCrRu", "space_group": "F-43m", "property": "optical response and colour of a metal", "method": {"name": "r²SCAN", "program": "dft", "known_error": "In our tests on 21 metals, its reflectance near 633 nm missed the measured one by 4 percentage points in the median, but by 19 to 28 in copper, TiN and AuAl₂, and in an earlier test by 38 in VN."}, "notes": ["The spectrum is that of independent particles, without local fields or spin–orbit coupling. The free electrons' damping isn't calculated, but taken as 0.1 eV. The transitions between bands are smeared by 0.1 eV, and their lifetimes, which would smooth peaks and dips, are left out.", "A reflectance is a flat surface's at normal incidence, and the colour is that of its mirror reflection in daylight. They and ε are means over polarisations. The film is free-standing and has that mean ε, and the sunlight is AM1.5G. The sphere is far smaller than the wavelength, and a value for a range is a mean over photon energy.", "The lowest plasmon is taken as the first energy at which ε₁ rises through zero with an ε₂ under 2, or under 5 if that zero is sharp. The strongest peak of energy loss can lie far higher. Over 8 eV ε₁ often grazes zero, so the plasmon can be many eV wide, and another zero could have counted. Its energy hasn't been tested against measurement.", "The remaining notes are on the crystal's structure and ground state.", "r²SCAN puts the magnetic metals Cr, Fe and Co too low in energy beside many of their compounds, so one that has been made can seem unstable, most of all where that element is among its competing phases."], "structure": {"cell": {"a": 6.075}, "sites": [["Ta", "4a", 0, 0, 0], ["V", "4b", 0.5, 0.5, 0.5], ["Cr", "4c", 0.25, 0.25, 0.25], ["Ru", "4d", 0.75, 0.75, 0.75]], "relaxed_in": "r²SCAN", "starting_structure": "a calculated one from the Alexandria database"}, "values": {"unscreened_plasma_energy_of_free_electrons_eV": 3.34, "lowest_plasmon_eV": 10.95, "interband_onset_eV": null, "reflectance_percent": {"450 nm": 63, "550 nm": 62, "633 nm": 64, "650 nm": 65}, "permittivity_at_633_nm": {"ε1": -3.4, "ε2": 35}, "interband_ε2": {"0.5 eV": 58, "0.75 eV": 51, "1 eV": 47, "1.25 eV": 84, "1.5 eV": 65, "2 eV": 34, "3 eV": 22, "5 eV": 17}, "plasmonic_quality_−ε1/ε2_at_633_nm": 0.1, "colour_CIELAB": {"L*": 83, "a*": 1, "b*": 0, "C*": 1}, "sunlight_absorbed_by_an_opaque_piece_percent": 35, "daylight_through_a_10_nm_film_percent": 12, "absorption_of_a_small_sphere_in_water_um2_per_um3": {"400 to 700 nm": 9.1, "700 to 1350 nm": 2.1}, "mean_interband_ε2_from_800_to_2500_nm": 62}, "ground_state": {"method": "r²SCAN", "program": "dft", "energy_above_hull_meV_per_atom": 82, "magnetic_order": "none"}, "notes_on_the_results": {"notes": ["The mean ε₁ first rises through zero at 0.35 eV, but with an ε₂ of 73 that is too damped to count as a plasmon. The lowest zero that is sharp, or has little loss, is the plasmon at 10.95 eV.", "Up to 8 eV, the mean ε₂ of the transitions between bands has local peaks of 63 at 0.6 eV, 87 at 1.3 eV, 21 at 4.5 eV and 6.3 at 7.2 eV. It is already over 1 at 0.3 eV, the lowest energy that is looked at, so no onset is given. A clear window, in which it stays under 1 just above the plasmon, is looked for only where the plasmon lies under 5 eV.", "Between 0.5 and 5 eV, a small sphere of it in water absorbs with its most prominent peak at 3.89 eV, where its cross-section for each volume is 28 μm² per μm³ and ε is −1.9 + 15i. The sphere's plasmon needs ε₁ near −3.5 and a small ε₂."]}, "run_times": {"this_property": ["r²SCAN single point with independent-particle optics (4 atoms, 1,024 k-points, 68 bands, k·p interpolation between the k-points): 31 s on 4 vCPUs (Intel Xeon)."]}}